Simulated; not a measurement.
{"formula": "V5W4Mo", "space_group": "P4/mmm", "property": "Bader charges", "method": {"name": "r²SCAN, with Bader's analysis of the density", "program": "our DFT code", "known_error": "In our tests on over 100 crystals, our DFT code's and VASP's mean charges of an element differed by 0.01 e in the median, and by about 0.3 e at most, in perchlorates, where our DFT code's match a calculation with all the electrons."}, "notes": ["A Bader charge is not an oxidation state: in a salt it's usually smaller, and in an alloy it also counts how the atoms share the space.", "Our own script averages the atoms' charges, and gives any maximum of the density on a bond between two like atoms of a non-metal or metalloid to those atoms.", "Electrons between the atoms, as in an electride, count as an atom's unless the density has a maximum there.", "The values leave out spin–orbit coupling."], "structure": {"cell": {"a": 3.063, "c": 15.33}, "sites": [["V", "1a", 0, 0, 0], ["V", "2g", 0, 0, 0.2002], ["V", "2g", 0, 0, 0.4008], ["W", "2h", 0.5, 0.5, 0.1001], ["W", "2h", 0.5, 0.5, 0.3001], ["Mo", "1d", 0.5, 0.5, 0.5]], "relaxed_in": "r²SCAN", "starting_structure": "a calculated one from the Alexandria database"}, "values": {"mean_charges_e": {"V": 0.72, "W": -0.75, "Mo": -0.59}, "mean_basin_volumes_Å3": {"V": 10.3, "W": 18.7, "Mo": 17.6}}, "ground_state": {"method": "r²SCAN", "program": "our DFT code", "energy_above_hull_meV_per_atom": 6, "magnetic_order": "none"}, "run_times": {"this_property": ["Our DFT code, r²SCAN single point with Bader charges (10 atoms, 676 k-points): 31 s on 4 vCPUs (AMD EPYC)."]}}